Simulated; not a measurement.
{"formula": "Ca3Ga3TaSi2O14", "space_group": "P321", "property": "the elastic constants, and the bulk, shear and Young's moduli", "method": {"name": "small strains, starting from the crystal as relaxed in vdW-DF2", "program": "VASP 6.6.1", "run_in": "vdW-DF2", "as_run": ["VASP strained the relaxed crystal, in vdW-DF2."], "in_general": "The cell is strained slightly along each independent direction, its atoms are relaxed, and the elastic constants are read from the stresses, in the ground state's own method and magnetic order. The moduli are Hill's means for a dense polycrystal at 0 K. They say how a perfect crystal gives at first, and nothing of when it yields or breaks. Our DFT code, VASP or ABINIT gives the forces and stresses, and our own scripts fit the constants to them. Outside our DFT code they also relax the atoms, and they correct VASP's stress for its cutoff."}, "notes": ["VASP strained the relaxed crystal, in vdW-DF2."], "values": {"bulk_modulus_in_GPa": 98, "shear_modulus_in_GPa": 28, "Young's_modulus_in_GPa": 76}, "structure": {"cell": {"a": 8.317, "c": 5.075}, "sites": [["Ca", "3e", 0.4214, 0, 0], ["Ga", "3f", 0.7399, 0, 0.5], ["Ta", "1a", 0, 0, 0], ["Si", "2d", "1/3", "2/3", 0.5519], ["O", "2d", "1/3", "2/3", 0.2337], ["O", "6g", 0.0886, 0.2262, 0.2335], ["O", "6g", 0.1542, 0.6728, 0.6919]], "relaxed_in": "vdW-DF2", "starting_structure": "a measured one from the Crystallography Open Database"}, "notes_on_the_results": {"notes": ["Elastic constants in GPa (atoms relaxed under strains of about 1%, x along a and y in the plane of a and b): C₁₁ = 142, C₁₂ = 67.0, C₁₃ = 70.7, C₃₃ = 196, C₄₄ = 14.7, C₁₄ = −1.2.", "A polycrystal, by Hill's mean: bulk modulus 98.5 GPa, shear modulus 27.7 GPa, Young's modulus 75.9 GPa, Poisson's ratio 0.37."]}, "run_times": {"this_calculation": ["The learned potential PET-OMat, finite-difference Hessian to precondition DFT's relaxation, 5 runs (23 atoms): 9 to 20 s each on 4 vCPUs (AMD EPYC), summing to 87 s.", "VASP, vdW-DF2 relaxation in a fixed cell for the elastic constants, 5 runs (23 atoms, 72 k-points): from 2.4 min (2 steps) to 12 min (6 steps) on 32 vCPUs, summing to 43 min.", "Together these used 23 vCPU-hours."]}}